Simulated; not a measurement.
{"formula": "MoTeO6", "space_group": "R-3", "property": "Seebeck coefficient against doping and temperature", "of": {"carriers": "electrons"}, "method": {"name": "Boltzmann equation at a constant relaxation time, on HSE06's bands with spin–orbit coupling, as our own script fitted them to its levels and r²SCAN's", "program": "The DFT code and BoltzTraP2 26.3.1", "known_error": "In our only tests with gaps over 1 eV in r²SCAN, on three oxides and TiCoSb, whose gaps reach 2.2 eV, it fell short of all 14 measured coefficients, typically by a third."}, "notes": ["BoltzTraP2 interpolated the bands from 413 k-points that symmetry leaves distinct, and misses further points near the edges by about 1 meV.", "Each mass is that of one parabolic band with as many electrons and the same conductivity or Seebeck coefficient.", "The values without an axis are for grains of all orientations side by side.", "While one sign of carrier conducts, the coefficient depends on how the relaxation time changes with energy, and not on its length. The second set of values has scattering in proportion to the density of states, which in doped crystals missed measurements by more, nearly always falling short, and sometimes had the wrong sign.", "The highest power factor is sought among the dopings of 10¹⁷ to 10²¹ per cm³ that give the coefficient the carriers' own sign, and leave the Fermi level within 0.5 eV of the gap.", "Doping only moves the Fermi level in the static crystal's bands, which is crude at 10²¹ per cm³. Phonon drag and polarons are left out, and whether the crystal can be so doped or so heated isn't calculated.", "The remaining notes are on the crystal's structure and ground state.", "The gap in r²SCAN is typically 20 to 30% too narrow, by our tests."], "structure": {"cell": {"a": 5.05, "c": 13.12}, "sites": [["Mo", "3a", 0, 0, 0], ["Te", "3b", 0, 0, 0.5], ["O", "18f", -0.0002, 0.3927, 0.2506]], "relaxed_in": "r²SCAN", "starting_structure": "a calculated one from the Alexandria database"}, "values": {"net_doping_per_cm3": [1e+18, 1e+19, 1e+20, 1e+21], "seebeck_coefficient_microvolt_per_K": {"300 K": [-537, -340, -158, -45], "600 K": [-630, -433, -241, -90], "900 K": [-688, -490, -296, -127]}, "seebeck_coefficient_with_scattering_by_density_of_states_microvolt_per_K": {"300 K": [-484, -289, -115, -13], "600 K": [-573, -375, -185, -33], "900 K": [-623, -425, -230, -59]}, "seebeck_coefficient_by_axis_microvolt_per_K": {"a": {"300 K": [-538, -341, -159, -47], "600 K": [-632, -435, -243, -93], "900 K": [-692, -494, -300, -132]}, "c": {"300 K": [-535, -339, -156, -42], "600 K": [-626, -428, -236, -82], "900 K": [-680, -482, -287, -114]}}, "conductivity_over_relaxation_time_1e18_per_ohm_m_s": {"300 K": [0.041, 0.41, 4.0, 34], "600 K": [0.038, 0.38, 3.7, 32], "900 K": [0.034, 0.34, 3.4, 29]}, "conductivity_over_relaxation_time_by_axis_1e18_per_ohm_m_s": {"a": {"300 K": [0.041, 0.41, 4.0, 35], "600 K": [0.039, 0.38, 3.8, 33], "900 K": [0.035, 0.35, 3.5, 30]}, "c": {"300 K": [0.041, 0.41, 4.0, 32], "600 K": [0.037, 0.37, 3.6, 29], "900 K": [0.033, 0.33, 3.2, 26]}}, "fermi_level_above_the_conduction_band_bottom_eV": {"300 K": [-0.1, -0.03, 0.04, 0.23], "600 K": [-0.25, -0.13, 0.0, 0.21], "900 K": [-0.43, -0.25, -0.06, 0.18]}, "conductivity_mass_in_electron_masses": {"300 K": [0.69, 0.69, 0.7, 0.84], "600 K": [0.74, 0.74, 0.75, 0.89], "900 K": [0.82, 0.82, 0.83, 0.98]}, "seebeck_mass_in_electron_masses": {"300 K": [1.4, 1.4, 1.4, 1.5], "600 K": [1.4, 1.4, 1.5, 1.6], "900 K": [1.5, 1.5, 1.5, 1.6]}, "highest_power_factor_over_relaxation_time_1e10_W_per_m_K2_s": {"300 K": 10, "600 K": 28, "900 K": 47}, "doping_at_that_power_factor_per_cm3": {"300 K": 1e+20, "600 K": 4e+20, "900 K": 7e+20}, "seebeck_coefficient_at_that_power_factor_microvolt_per_K": {"300 K": -132, "600 K": -138, "900 K": -146}, "gap_of_these_bands_eV": 2.87}, "ground_state": {"method": "r²SCAN", "program": "dft", "energy_above_hull_meV_per_atom": 56, "magnetic_order": "none"}, "notes_on_the_results": {"notes": ["The bands are r²SCAN's, corrected by a fit to HSE06's own levels at 57 k-points. Near the edges the fit misses a point that is left out of it by about 3 meV, on average.", "The bands have a gap of 2.87 eV, against a gap of 1.99 eV in r²SCAN with spin–orbit coupling.", "Within 0.3 eV of their bottom, the conduction bands have minima at the zone-boundary point k = (0, 0.5, 1) (3 valleys). Here k is in the reciprocal axes of the conventional cell. Valleys with a barrier of under 15 meV between them count as one."]}, "run_times": {"this_property": ["r²SCAN+SOC single point with band energies, 4 runs (8 atoms, 98 k-points): from 6 s (bands at 74 k-points) to 19 s (bands at 147 k-points) on 16 vCPUs, summing to 41 s.", "r²SCAN+SOC single point with band energies, 3 runs (8 atoms, 98 k-points): from 13 s (bands at 6 k-points) to 14 s (bands at 14 k-points) on 4 vCPUs (Intel Xeon), summing to 40 s.", "Gaussian-process model of a hybrid's correction to the bands, 3 runs: 2 to 3 s each on 4 vCPUs (AMD EPYC), summing to 8 s.", "HSE06+SOC single point with band energies, 2 runs (8 atoms, 4×4×4 k-mesh, light settings): 30 s (bands at 24 k-points) and 30 s (bands at 19 k-points) on 16 vCPUs (AMD EPYC).", "BoltzTraP2, band interpolation and Boltzmann transport (8 atoms, 11 bands, 413 irreducible k-points): 15 s on 4 vCPUs (AMD EPYC).", "BoltzTraP2, band interpolation and search for valleys (8 atoms, 11 bands, 413 irreducible k-points): 7 s on 4 vCPUs (AMD EPYC).", "Together these used 32 vCPU-minutes."]}}